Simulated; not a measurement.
{"formula": "La2MgIrO6", "space_group": "P2_1/c", "property": "surface energy and band edges", "of": {"face": "(0 1 0)", "termination": "half a plane of O, with half a plane of O at 0.46 Å, La at 1.37 Å, O at 1.51 Å, MgIr at 1.61 Å, O at 1.71 Å, La at 1.85 Å and 2 O at 2.78 Å beneath it as cut"}, "method": {"name": "r²SCAN on a slab, with HSE06 for the band edges that are marked so", "program": "dft", "known_error": "Magnets with a gap are untested, and on ten faces of other crystals ionisation energies were on average 0.8 eV too low in r²SCAN and 0.4 eV off in HSE06, and up to 1.7 and 1.1 too low."}, "notes": ["Those differ slightly, which adds to the error of any difference between the runs, and can by itself fail a check.", "The slab was started in the crystal's magnetic order, and no other was tried at the face.", "The moments are sizes, for each element's outermost atoms, however deep those lie. Each is within a sphere whose radius is about 0.4 of its atom's shortest bond, so a change in that bond at the face changes the value by that alone.", "The cut isn't flat, but goes round some atoms.", "The cut breaks 20.2 La–O (2.44 to 3.17 Å) and 9.0 Mg–O (2.05 to 2.06 Å) bonds per nm², for the two new faces together.", "The slab's atoms weren't shaken in DFT, so any distortion that orders the orbitals at the face may have been missed. In our tests with a U on six faces whose ions have a choice of orbitals, shaking lowered two surface energies, by 12 and 23%.", "The slab is bare and stoichiometric. A learned potential (PET-OMat) chose its cut and starting positions, from which r²SCAN relaxed it, with its middle held. A reconstruction may have been missed.", "The remaining notes are on the crystal's structure and ground state.", "The ground state's band edges weren't searched for again with spin–orbit coupling, so its gap with that may be too wide. The ground state's two gaps alone don't show whether spin–orbit coupling has inverted the bands.", "The magnetic orders were compared without spin–orbit coupling, which is strong on Ir, and can change which is lowest.", "r²SCAN can choose the wrong magnetic order, or give one to a crystal that really has none."], "caution": "Some of these results are doubtful; see the notes after them.", "structure": {"cell": {"a": 5.542, "b": 5.593, "c": 9.712, "beta": 124.29}, "sites": [["La", "4e", 0.2428, 0.0428, 0.7489], ["Mg", "2a", 0, 0, 0], ["Ir", "2d", 0.5, 0, 0.5], ["O", "4e", 0.1703, 0.2054, 0.4574], ["O", "4e", 0.2524, 0.7126, 0.4561], ["O", "4e", 0.3283, 0.0177, 0.2492]], "relaxed_in": "r²SCAN", "starting_structure": "a calculated one from the Materials Project", "slab": {"atoms": 120, "thickness_A": 16.8, "surface_cell": {"a": 8.02, "b": 11.08, "gamma": 90.5}}}, "values": {"surface_energy_J_per_m2": 1.57, "ionisation_energy_eV": 4.4, "electron_affinity_eV": 4.12, "ionisation_energy_hse06_eV": 5.08, "electron_affinity_hse06_eV": 3.52, "tensile_surface_stress_averaged_over_directions_N_per_m": 0.4, "outer_atoms_move_out_from_slab_middle_A": {"O": -0.17}, "moment_within_spheres_of_topmost_atoms_μB": {"Ir": 0.66}, "their_moment_within_spheres_in_the_crystal_μB": {"Ir": 0.45}}, "ground_state": {"method": "r²SCAN", "program": "dft", "energy_above_hull_meV_per_atom": 0, "magnetic_order": "antiferromagnetic"}, "notes_on_the_results": {"notes": ["The surface stress isn't converged with thickness: a thinner slab gives 0.0 N/m.", "The values leave out spin–orbit coupling, which takes the crystal's gap from 0.29 to 0.21 eV, and can move both band edges. If it inverts the bands, the real face may have states that cross the gap.", "Another cut of this face gives 1.48 J/m².", "The remaining notes are on the crystal's structure and ground state.", "Without a U, the gap in r²SCAN of a compound with moments on an open d shell can be several times too narrow.", "Spin–orbit coupling takes the ground state's largest spin moment from 0.44 to 0.27 μB."]}, "run_times": {"this_property": ["The learned potential PET-OMat, first guess at the structure, which DFT may not use (40 atoms): 11 s on 4 vCPUs (AMD EPYC).", "The learned potential PET-OMat, screening and relaxations of candidate slabs, 4 runs: from 2.5 min (at most 96 atoms, 1 face) to 7.6 min (at most 200 atoms, 8 faces) on 16 vCPUs, summing to 17 min.", "r²SCAN relaxation in a fixed cell, 8 runs (6 k-points, spin-polarised, cell with vacuum): from 2.7 min (80 atoms, 9 steps) to 6.2 min (120 atoms, 8 steps) on 16 vCPUs (AMD EPYC), summing to 38 min.", "r²SCAN single point, 15 runs (spin-polarised): from 43 s (40 atoms, 72 k-points) to 8.0 min (120 atoms, 12 k-points, cell with vacuum) on 16 vCPUs (AMD EPYC), summing to 50 min.", "r²SCAN single point with band energies, 6 runs (spin-polarised): from 17 s (40 atoms, 16 k-points, bands at 1 k-point) to 11 min (120 atoms, 12 k-points, bands at 17 k-points, cell with vacuum) on 16 vCPUs (AMD EPYC), summing to 44 min.", "HSE06 single point with band energies (40 atoms, 16 k-points, bands at 1 k-point, spin-polarised): 82 s on 32 vCPUs (AMD EPYC).", "HSE06 single point, 4 runs (80 atoms, spin-polarised, cell with vacuum): from 2.4 h (4 k-points) to 4.0 h (6 k-points) on 32 vCPUs (AMD EPYC), summing to 13 h.", "r²SCAN single point (120 atoms, 16 k-points, spin-polarised, cell with vacuum): 1.7 h on 16 vCPUs (AMD EPYC).", "r²SCAN single point, with its SCF unconverged, 2 runs (120 atoms, 49 k-points, spin-polarised, cell with vacuum): 3.5 to 6.4 h each on 32 vCPUs (AMD EPYC).", "r²SCAN single point, out of memory (120 atoms, 49 k-points, spin-polarised, cell with vacuum): 3 s on 32 vCPUs (AMD EPYC).", "Together these used 800 vCPU-hours.", "These runs were for 5 cuts of its faces together."]}}